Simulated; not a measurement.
{"material": "amorphous SiO₂/largely crystalline HfO₂ with an oxide layer of 75% Zr and 25% Ge", "family": "dipole layers between amorphous silica and largely crystalline hafnia", "design": {"dopant": "Zr", "codopant": "Ge", "share": 25}, "added_cations_1e14_per_cm2": {"Ge": 1.81, "Zr": 5.44}, "method": "Learned potentials made this structure. NEP89 quenched the two films, and PET-MAD relaxed them, and then, with every mass set to 25 u, melted the middle of the stack at 5000 K, held it at 3200 K for 4.5 ps, cooled it to 1400 K in 9 ps and then to 100 K, and relaxed it. r²SCAN at 500 eV (PAW, Γ point, dipole correction) then relaxed it for up to 12 steps, towards 0.12 eV/Å. Atoms tagged 0 stayed where the potentials put them, and those tagged 2 moved as one body. The undoped stacks' and crystalline oxides' values were calculated beforehand in the DFT code, with the same PAW files. A threshold shift is the vacuum step of a blank, which is the same stack with a layer of HfO₂, less this stack's.", "check_against_measurements": "This method missed its check: for six elements, differences between mean shifts were 0.32 V off, where 0.25 was allowed and predicting no change gives 0.44. That supports a large change's direction, and not its size. The other quantities are unchecked. No measured shift was compared for Ge. No measured shift was compared for Zr.", "limits": "There is no silicon channel, gate metal or fixed charge, and the layer was put at the interface by hand. The potentials have no explicit long-range electrostatics. PET-MAD's energies favour large dipoles more than r²SCAN's do, so it probably exaggerates differences between layers. The slab's free faces can set its gap. The melt's height is fixed by an assumed volume for each oxide, which the added thickness mostly repeats.", "note": "This is one small glass. Its step scatters from glass to glass by 0.6 to 1.2 V, depending on the layer, so only the mean of many is a prediction. A state's shares are as the DFT code divides it among the atoms, and another division would give other shares.", "zero_of_the_shifts": "The blank only adds HfO₂ to HfO₂, which should shift nothing, yet its vacuum step lies 0.26 ± 0.05 V from that of the stack with no layer, for an unknown cause. So the zero of these shifts is unsure by about that much, and those from the blank were mostly more negative than the measured ones. This layer's mean shift is negative from the blank and positive from the stack with no layer, so the calculation doesn't show which way it moves a threshold.", "threshold_shift_of_all_cells_V": {"mean": -0.097, "standard_error": 0.07, "cells": 127, "mean_from_the_stack_with_no_layer": 0.168}, "r2SCAN": {"vacuum_step_hafnia_less_silica_eV": -2.978, "slab_gap_eV": 0.875, "highest_filled_state_shares": {"Si": 0.07, "O": 0.93, "Hf": 0.0, "Ge": 0.0, "Zr": 0.0}, "lowest_empty_state_shares": {"Si": 0.0, "O": 0.45, "Hf": 0.5, "Ge": 0.0, "Zr": 0.04}, "threshold_shift_V": 1.469, "largest_force_left_eV_per_angstrom": 0.098, "dopants": {"Ge": {"effective_coordination_number": 3.77, "oxygen_bond_angstrom": 1.75, "share_of_its_oxygens_on_Si": 0.29, "share_of_its_oxygens_on_Hf": 0.14}, "Zr": {"effective_coordination_number": 4.83, "oxygen_bond_angstrom": 2.042, "share_of_its_oxygens_on_Si": 0.45, "share_of_its_oxygens_on_Hf": 0.59}}, "Si_O_Si_bridges": 38, "oxygens_on_one_Si": 20, "O_O_bonds": 0}, "structure_from_the_learned_potentials": {"cell_angstrom": [10.5, 10.5, 29.0], "elements": "Si O O O O O O Si O Si O O Si O Si Si O O O O O O O Si O Si Si Si O Si O O Si O Si O O O Si Si O O O O O O Si Si O O O O O O Si Si O O O O O Si Si O O O O Si O Si O Si O Hf Hf O Hf Hf Hf O O Hf Hf O O Hf Hf O Hf O O O O O O O Hf O Hf Hf O O O Hf O O O O O O Hf O O Hf O O O Hf O O O Hf O O O Hf O Hf O O O O O O O Hf Hf O Hf Hf O O O O O Ge O Zr Zr O O Zr O O O Zr O Zr O O O Ge O O Zr O O O", "tags": "000101010101000101100110101010011100000101101001111000110010110010111110122221212221221211212122211112212211221111111222222112211121212112212111111111111111111111111111", "positions_angstrom": [[4.192, 7.309, 6.141], [10.113, 2.678, 6.817], [5.676, 0.878, 5.019], [0.64, 1.594, 19.835], [7.445, 2.252, 6.524], [5.798, 4.203, 11.414], [2.158, 2.069, 6.295], [7.452, 1.412, 12.016], [2.629, 6.923, 5.913], [1.766, 4.165, 11.466], [1.363, 6.406, 8.241], [3.288, 4.749, 11.597], [7.486, 5.762, 8.475], [6.693, 7.176, 8.362], [5.198, 10.013, 5.838], [8.507, 0.283, 9.644], [8.448, 8.192, 6.274], [7.72, 5.056, 9.901], [10.014, 8.511, 15.312], [10.499, 6.681, 5.874], [5.989, 3.708, 5.151], [4.092, 3.287, 9.574], [0.93, 5.101, 10.468], [3.377, 1.341, 7.091], [4.623, 9.955, 13.819], [1.363, 6.176, 6.613], [10.024, 0.12, 12.202], [5.959, 2.256, 5.901], [6.136, 1.509, 12.904], [1.162, 3.162, 6.977], [6.44, 9.789, 6.859], [1.796, 9.946, 14.682], [1.012, 6.636, 9.826], [9.813, 0.087, 10.601], [8.837, 1.728, 7.121], [5.156, 6.067, 5.781], [8.263, 9.516, 8.677], [6.666, 4.734, 7.521], [5.213, 7.354, 8.979], [9.858, 2.213, 16.213], [4.788, 8.552, 5.234], [3.793, 2.884, 16.594], [4.987, 8.385, 10.21], [4.737, 2.256, 7.001], [7.248, 0.572, 10.645], [1.644, 3.34, 8.532], [6.424, 5.077, 5.927], [7.396, 4.393, 11.333], [8.078, 2.9, 11.65], [0.861, 2.652, 16.781], [10.188, 0.677, 15.869], [8.926, 6.031, 7.792], [8.643, 1.626, 8.729], [3.774, 10.405, 6.507], [4.908, 3.893, 16.043], [0.716, 8.757, 14.212], [4.245, 7.67, 7.738], [7.83, 5.786, 5.426], [2.967, 9.806, 11.604], [1.404, 4.589, 6.29], [9.338, 3.03, 14.954], [1.247, 4.211, 17.162], [8.938, 6.659, 6.281], [8.978, 0.225, 6.509], [0.942, 4.073, 12.835], [2.813, 1.052, 8.588], [10.236, 7.494, 10.124], [2.673, 2.484, 9.427], [2.046, 2.575, 10.939], [4.499, 4.562, 10.518], [4.82, 5.868, 9.619], [8.029, 9.513, 7.067], [9.123, 9.921, 18.156], [9.527, 1.531, 23.555], [4.279, 9.364, 22.454], [0.78, 7.925, 23.978], [6.028, 1.529, 23.555], [9.627, 5.792, 19.871], [9.527, 6.78, 23.554], [4.188, 9.67, 19.979], [2.529, 8.248, 22.161], [7.777, 9.367, 22.457], [2.529, 6.777, 23.551], [0.893, 6.954, 20.141], [0.775, 5.485, 23.92], [0.778, 4.114, 22.452], [7.518, 3.683, 18.072], [7.773, 5.487, 23.927], [2.408, 0.571, 19.846], [3.031, 7.359, 18.742], [7.779, 2.679, 23.981], [0.693, 1.126, 12.674], [6.028, 3.0, 22.166], [2.771, 1.727, 18.288], [7.779, 7.929, 23.981], [4.278, 7.926, 23.98], [7.777, 4.117, 22.455], [7.744, 9.927, 20.314], [7.67, 8.325, 18.806], [5.841, 0.518, 19.904], [7.933, 7.933, 16.696], [2.528, 2.997, 22.16], [4.276, 2.676, 23.979], [2.571, 6.493, 15.391], [7.773, 0.238, 23.93], [9.516, 0.278, 21.97], [4.168, 1.679, 20.268], [9.692, 7.412, 18.412], [0.781, 2.676, 23.979], [2.524, 0.273, 21.969], [1.158, 8.158, 18.561], [7.867, 5.37, 16.845], [4.083, 7.892, 15.862], [2.637, 1.015, 16.378], [8.243, 4.224, 19.775], [10.404, 4.99, 17.696], [7.087, 0.172, 15.477], [0.779, 9.364, 22.453], [9.527, 8.252, 22.166], [6.023, 0.277, 21.969], [0.775, 0.235, 23.922], [4.278, 4.115, 22.452], [2.525, 5.523, 21.968], [6.144, 9.809, 18.34], [4.113, 4.417, 20.261], [6.028, 6.778, 23.554], [6.022, 5.526, 21.968], [4.328, 8.911, 17.907], [2.248, 9.834, 17.977], [7.964, 6.974, 20.136], [4.279, 0.235, 23.925], [4.118, 7.445, 12.818], [6.029, 8.25, 22.166], [0.735, 9.564, 20.202], [9.516, 5.527, 21.968], [4.205, 3.101, 18.766], [9.712, 0.334, 19.882], [9.528, 3.002, 22.166], [2.528, 1.528, 23.552], [9.616, 6.604, 16.441], [4.278, 5.484, 23.924], [1.235, 7.194, 16.734], [5.783, 7.396, 18.041], [0.766, 4.479, 20.368], [8.793, 2.302, 17.444], [4.871, 8.298, 14.154], [5.555, 4.422, 17.515], [5.523, 1.114, 14.74], [8.689, 9.867, 16.143], [1.747, 4.764, 15.74], [2.4, 7.26, 10.494], [2.517, 0.532, 13.042], [1.592, 7.42, 13.994], [6.189, 2.248, 18.813], [8.086, 5.22, 12.516], [6.228, 6.518, 16.332], [9.772, 5.843, 14.683], [9.597, 4.353, 13.493], [4.509, 5.35, 15.428], [8.616, 0.62, 12.866], [3.36, 1.625, 14.505], [3.579, 8.214, 11.271], [10.482, 9.191, 12.841], [4.33, 0.067, 16.555], [2.437, 5.61, 19.923], [6.028, 3.056, 15.29], [2.466, 4.403, 18.23], [6.357, 7.539, 14.598]]}, "structure_after_r2SCAN": {"cell_angstrom": [10.5, 10.5, 29.0], "elements": "Si O O O O O O Si O Si O O Si O Si Si O O O O O O O Si O Si Si Si O Si O O Si O Si O O O Si Si O O O O O O Si Si O O O O O O Si Si O O O O O Si Si O O O O Si O Si O Si O Hf Hf O Hf Hf Hf O O Hf Hf O O Hf Hf O Hf O O O O O O O Hf O Hf Hf O O O Hf O O O O O O Hf O O Hf O O O Hf O O O Hf O O O Hf O Hf O O O O O O O Hf Hf O Hf Hf O O O O O Ge O Zr Zr O O Zr O O O Zr O Zr O O O Ge O O Zr O O O", "tags": "000101010101000101100110101010011100000101101001111000110010110010111110122221212221221211212122211112212211221111111222222112211121212112212111111111111111111111111111", "positions_angstrom": [[4.192, 7.309, 6.141], [10.113, 2.678, 6.817], [5.676, 0.878, 5.019], [0.49, 2.027, 19.635], [7.445, 2.252, 6.524], [5.807, 4.231, 11.408], [2.158, 2.069, 6.295], [7.352, 1.464, 11.918], [2.629, 6.923, 5.913], [1.824, 4.197, 11.48], [1.363, 6.406, 8.241], [3.338, 4.761, 11.617], [7.486, 5.762, 8.475], [6.693, 7.176, 8.362], [5.198, 10.013, 5.838], [8.443, 0.29, 9.628], [8.448, 8.192, 6.274], [7.731, 5.072, 9.889], [10.045, 8.91, 15.4], [10.499, 6.681, 5.874], [5.989, 3.708, 5.151], [4.096, 3.314, 9.564], [0.984, 5.038, 10.437], [3.377, 1.341, 7.091], [4.462, 10.276, 13.678], [1.363, 6.176, 6.613], [9.891, 0.244, 12.193], [5.959, 2.256, 5.901], [6.022, 1.694, 12.765], [1.162, 3.162, 6.977], [6.44, 9.789, 6.859], [1.707, 10.374, 14.613], [0.944, 6.624, 9.824], [9.73, 0.136, 10.605], [8.837, 1.728, 7.121], [5.156, 6.067, 5.781], [8.263, 9.516, 8.677], [6.666, 4.734, 7.521], [5.213, 7.354, 8.979], [9.724, 2.614, 16.133], [4.788, 8.552, 5.234], [3.685, 3.27, 16.389], [4.918, 8.427, 10.176], [4.737, 2.256, 7.001], [7.151, 0.544, 10.599], [1.644, 3.34, 8.532], [6.424, 5.077, 5.927], [7.404, 4.371, 11.282], [8.036, 2.871, 11.456], [0.737, 3.011, 16.692], [10.002, 1.097, 15.704], [8.926, 6.031, 7.792], [8.643, 1.626, 8.729], [3.774, 10.405, 6.507], [4.821, 4.259, 15.849], [0.689, 9.13, 14.233], [4.245, 7.67, 7.738], [7.83, 5.786, 5.426], [2.789, 9.906, 11.54], [1.404, 4.589, 6.29], [9.254, 3.544, 14.934], [1.094, 4.589, 17.01], [8.938, 6.659, 6.281], [8.978, 0.225, 6.509], [1.04, 4.137, 12.869], [2.813, 1.052, 8.588], [10.164, 7.359, 10.251], [2.696, 2.495, 9.406], [2.145, 2.544, 10.986], [4.521, 4.586, 10.509], [4.832, 5.881, 9.616], [8.029, 9.513, 7.067], [8.937, 10.349, 17.979], [9.353, 2.004, 23.379], [4.105, 9.838, 22.278], [0.607, 8.399, 23.802], [5.854, 2.002, 23.38], [9.48, 6.234, 19.703], [9.353, 7.254, 23.378], [4.021, 10.113, 19.858], [2.355, 8.721, 21.986], [7.603, 9.84, 22.281], [2.355, 7.25, 23.375], [0.74, 7.376, 19.997], [0.601, 5.958, 23.745], [0.604, 4.587, 22.276], [7.385, 4.092, 17.932], [7.599, 5.96, 23.751], [2.253, 1.006, 19.65], [2.91, 7.783, 18.652], [7.605, 3.153, 23.805], [0.539, 1.294, 12.607], [5.855, 3.473, 21.99], [2.676, 2.102, 18.083], [7.606, 8.402, 23.806], [4.104, 8.399, 23.804], [7.603, 4.59, 22.279], [7.575, 10.366, 20.153], [7.507, 8.756, 18.64], [5.664, 0.949, 19.738], [7.803, 8.317, 16.542], [2.354, 3.47, 21.984], [4.102, 3.15, 23.804], [2.51, 6.804, 15.324], [7.599, 0.711, 23.754], [9.342, 0.751, 21.794], [4.004, 2.128, 20.102], [9.555, 7.843, 18.259], [0.607, 3.149, 23.803], [2.35, 0.746, 21.793], [1.017, 8.569, 18.419], [7.752, 5.768, 16.718], [4.005, 8.245, 15.791], [2.486, 1.386, 16.128], [8.068, 4.669, 19.641], [10.25, 5.357, 17.558], [6.89, 0.538, 15.428], [0.605, 9.837, 22.277], [9.353, 8.725, 21.99], [5.85, 0.75, 21.794], [0.601, 0.708, 23.746], [4.104, 4.588, 22.277], [2.351, 5.996, 21.792], [5.963, 10.223, 18.194], [3.948, 4.842, 20.089], [5.854, 7.251, 23.378], [5.848, 5.999, 21.792], [4.176, 9.311, 17.746], [2.11, 10.218, 17.832], [7.826, 7.43, 19.984], [4.105, 0.708, 23.749], [4.022, 7.65, 12.775], [5.855, 8.724, 21.99], [0.542, 10.012, 20.027], [9.342, 6.0, 21.793], [4.056, 3.514, 18.574], [9.536, 0.798, 19.679], [9.354, 3.475, 21.99], [2.354, 2.001, 23.377], [9.507, 6.986, 16.317], [4.104, 5.957, 23.748], [1.18, 7.466, 16.694], [5.662, 7.8, 17.918], [0.605, 4.915, 20.204], [8.685, 2.691, 17.389], [4.736, 8.633, 14.02], [5.436, 4.802, 17.337], [5.366, 1.462, 14.6], [8.546, 10.248, 15.957], [1.558, 5.104, 15.562], [2.373, 7.234, 10.479], [2.441, 0.9, 12.739], [1.598, 7.822, 13.99], [6.056, 2.668, 18.667], [8.08, 5.192, 12.483], [6.11, 6.931, 16.2], [9.729, 6.379, 14.506], [9.725, 4.78, 13.45], [4.419, 5.72, 15.259], [8.467, 0.698, 12.863], [3.232, 1.97, 14.292], [3.46, 8.32, 11.182], [10.345, 9.364, 12.892], [4.17, 0.442, 16.378], [2.298, 6.032, 19.74], [5.939, 3.411, 15.112], [2.333, 4.814, 18.048], [6.256, 7.956, 14.49]]}, "run_times": ["melt and quench of 2 cells with the learned potential PET-MAD, 64 runs (168 atoms): 2,061 to 4,903 s each on 4 vCPUs (AMD EPYC, Intel Xeon).", "r²SCAN relaxation, 128 runs (168 atoms): 101 to 600 s each on 16 vCPUs (AMD EPYC, Intel Xeon).", "HSE06 single point, 4 runs (168 atoms): 434 to 776 s each on 16 vCPUs (AMD EPYC, Intel Xeon)."]}